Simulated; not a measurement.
{"formula": "Zn3SeS2", "space_group": "Cc", "property": "piezoelectric response", "method": {"name": "r²SCAN, from the Berry phases and stresses of strained cells, the Born charges and the vibrations at Γ, at 0 K", "program": "dft", "known_error": "In our tests of r²SCAN on three crystals like wurtzite, d₃₃ was 2 to 20% from the measured one, and a soft crystal's coefficients, or those whose electrons' and atoms' parts largely cancel, can be much further off."}, "notes": ["The coefficients are the independent ones of one domain, in Voigt's notation, with x along a and y in the plane of a and b. e is for a held strain, and d for a free crystal.", "The remaining notes are on the crystal's structure and ground state.", "The gap in r²SCAN is typically 20 to 30% too narrow, by our tests."], "caution": "Some of these results are doubtful; see the notes after them.", "structure": {"cell": {"a": 6.712, "b": 11.63, "c": 6.71, "beta": 109.46}, "sites": [["Zn", "4a", 0, 0.0828, 0], ["Zn", "4a", 0.0152, 0.2437, 0.5009], ["Zn", "4a", 0.0183, 0.4102, 0.0132], ["Se", "4a", 0.386, 0.0848, 0.1288], ["S", "4a", 0.3857, 0.2524, 0.6301], ["S", "4a", 0.3865, 0.417, 0.1297]], "relaxed_in": "r²SCAN", "starting_structure": "a calculated one from the Alexandria database"}, "values": {"largest_longitudinal_e_C_per_m2": 0.09, "largest_longitudinal_d_pC_per_N": 1.0, "largest_shear_d_pC_per_N": 1.8, "size_of_hydrostatic_d_pC_per_N": 0.0, "largest_longitudinal_g_mV_m_per_N": 12.8, "largest_thickness_coupling_k2_percent": 0.1, "largest_shear_thickness_coupling_k2_percent": 0.2, "largest_clamped_film_e31f_C_per_m2": 0.08, "largest_harvesting_figure_GPa": 0.1, "e_C_per_m2": {"e11": 0.07, "e12": -0.07, "e13": 0.0, "e15": 0.04, "e24": 0.05, "e26": -0.07, "e31": 0.05, "e32": 0.05, "e33": -0.09, "e35": 0.0}, "d_pC_per_N": {"d11": 0.7, "d12": -0.7, "d13": 0.0, "d15": 0.9, "d24": 1.1, "d26": -1.4, "d31": 0.5, "d32": 0.5, "d33": -1.0, "d35": 0.0}, "elastic_constants_GPa": {"C11": 128, "C12": 51.5, "C13": 42.4, "C22": 128, "C23": 42.6, "C33": 136, "C44": 29.4, "C55": 29.3, "C66": 38.2, "C15": 12.4, "C25": -12.4, "C35": -0.1, "C46": -12.5}}, "ground_state": {"method": "r²SCAN", "program": "dft", "energy_above_hull_meV_per_atom": 6, "magnetic_order": "none"}, "notes_on_the_results": {"notes": ["The longitudinal e is largest in size along (x, y, z) = (−0.47, 0.82, 0.34), at +0.09 C/m². Of that, −0.78 comes from the electrons with the atoms held, and +0.87 from the atoms' shifts.", "A plate's most nearly longitudinal thickness vibration has a coupling k² of up to 0.1%, with the plate's normal along (x, y, z) = (−0.46, 0.82, 0.34). Along it, the static permittivity with the cell held is 8.9, and the stiffness against stretching is 136 GPa. A shear thickness vibration's k² is up to 0.2%, with the normal along b. Its motion is along (x, y, z) = (0.82, 0.00, −0.58), with an e of 0.08 C/m² in size and a stiffness at zero field of 47.0 GPa. The static permittivity along that normal is 8.9.", "In a film that its substrate holds in the plane, the transverse coefficient e₃₁,f, which is the charge on its faces for a stretch in the plane, is up to 0.08 C/m² in size, with the film's normal along (x, y, z) = (0.40, 0.72, 0.57). With that normal, e₃₁,f is −0.08 C/m² for a stretch along (x, y, z) = (−0.28, −0.50, 0.82), against +0.08 for one across that. Of the −0.08, +0.67 comes from the electrons with the atoms held, and −0.75 from the atoms' shifts. The harvesting figure e₃₁,f²/ε is up to 0.1 GPa, with the normal along (x, y, z) = (0.40, 0.72, 0.57), where the film's relative permittivity is 8.9.", "In size, the largest longitudinal d is 1.0 pC/N, along (x, y, z) = (−0.46, 0.82, 0.34). The largest voltage coefficient g of a plate with electrodes on its faces, which is d over the free crystal's permittivity, both along its normal, is 12.8 mV m/N, along (x, y, z) = (−0.46, 0.82, 0.35). The largest shear coefficient of any cut is 1.8 pC/N in size, with the field along b, and the shear in a plane that contains the field. The hydrostatic coefficient, which is the polarisation that an equal pressure on all sides gives, is 0.0 pC/N in size.", "No total e here reaches 0.1 C/m², and two programs' values can differ by 0.02 C/m², so e and the figures that follow from it are rough."]}, "run_times": {"this_property": ["r²SCAN DFPT Γ-point phonons, permittivity and Born charges with their ground state (12 atoms, 4×4×4 k-mesh, further k-points of its own for the field's response): 79 s on 16 vCPUs (AMD EPYC).", "r²SCAN single point with Berry-phase polarisation, 9 runs (12 atoms, 4×4×4 k-mesh): 30 to 51 s each on 4 vCPUs (AMD EPYC), summing to 5.7 min.", "Together these used 44 vCPU-minutes."]}}